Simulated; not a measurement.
{"formula": "La2GeNbN5", "space_group": "Cmc2_1", "property": "relaxed structure and formation energy", "method": {"name": "r²SCAN", "program": "dft", "known_error": "On compounds other than oxides and halides in our tests, it missed measured formation enthalpies by 0.06 eV per atom and volumes by 1.6% on average. Its competing phases and elements may have used any of our builds. Put on one zero, their energies agreed within 0.13 meV per atom in nine of ten, but about one magnetic run in fifty ended in another state."}, "notes": ["A learned potential took the relaxation's first steps, and DFT finished it. No distortion of lower symmetry was looked for, except any that an order of spins or orbitals brings, so the crystal may be unstable against one.", "The hull is built from a list of measured and predicted phases of these elements, in the same method. Most of those were relaxed by a learned potential and then loosely by DFT, which in a few left the potential's cell as it was.", "In our tests the cohesive energies of 22 transition metals missed by 0.4 eV per atom on average, and a compound carries its elements' errors in proportion.", "A label such as La1 counts that element's sites, in the structure's order.", "Our list of phases has no other structure of this formula, so none was compared."], "values": {"formation_energy_eV_per_atom": -1.148, "energy_above_hull_meV_per_atom": 67, "cohesive_energy_eV_per_atom": 5.83, "band_gap_eV": 0.88, "gap_is_direct": false, "least_direct_gap_eV": 1.17, "density_g_per_cm3": 6.83, "volume_Å3_per_atom": 13.86, "magnetic_order": "none", "dimensions_of_bonding": 3, "is_polar": true, "nearest_neighbours_Å": {"Ge–N": 1.84, "Nb–N": 1.86, "La–N": 2.46}, "neighbours": {"La1 and La2": "8 N at 2.46 to 3.01 Å, 4 La (2 at 3.26 and 2 at 3.71 to 3.99 Å), 2 Ge at 3.29 to 3.45 Å and 3 Nb at 3.27 to 3.75 Å [more N from 3.54 Å]", "Ge": "4 N (1 at 1.84, 2 at 1.90 and 1 at 1.98 Å), 2 Nb at 3.02 Å, 2 Ge at 3.26 Å and 2 La at 3.29 Å", "Nb": "6 N (1 at 1.86, 4 at 2.12 to 2.20 and 1 at 2.58 Å), 2 Ge at 3.02 Å, 2 Nb at 3.26 Å and 6 La at 3.27 to 3.75 Å [NbN₆ octahedron, uneven bonds, angles 79 to 102°]", "N1": "2 Ge at 1.90 Å (118° apart), 1 Nb at 2.58 Å and 2 La at 2.76 and 2.95 Å", "N2": "2 Nb at 2.12 Å (101° apart) and 3 La (1 at 2.62 and 2 at 2.64 Å)", "N3": "1 Ge at 1.98 Å, 2 Nb at 2.20 Å and 3 La (2 at 2.79 and 1 at 3.01 Å)", "N4": "1 Nb at 1.86 Å and 4 La (2 at 2.63 and 2 at 2.64 Å)", "N5": "1 Ge at 1.84 Å and 4 La (2 at 2.46 and 2 at 2.56 Å)"}, "lowest_mixture_of_other_formulas": [{"formula": "La3Nb2N6", "space_group": "I4/mmm", "share_of_atoms": 0.611, "formation_energy_eV_per_atom": -1.561, "structure_is_from": "the Materials Project"}, {"formula": "La3Ge6N11", "space_group": "P4bm", "share_of_atoms": 0.37, "formation_energy_eV_per_atom": -0.705, "structure_is_by_analogy": true}, {"formula": "N2", "space_group": "Pa-3", "share_of_atoms": 0.018, "formation_energy_eV_per_atom": -0.016, "structure_is_from": "the Materials Project"}], "energy_above_that_mixture_meV_per_atom": 67}, "structure": {"cell": {"a": 3.26, "b": 14.767, "c": 10.364}, "sites": [["La", "4a", 0, 0.1123, 0], ["La", "4a", 0, 0.1254, 0.3846], ["Ge", "4a", 0, 0.4471, 0.2379], ["Nb", "4a", 0, 0.2185, 0.6714], ["N", "4a", 0, 0.0448, 0.6447], ["N", "4a", 0, 0.2873, 0.0415], ["N", "4a", 0, 0.3209, 0.303], ["N", "4a", 0, 0.3438, 0.6887], ["N", "4a", 0, 0.4992, 0.8976]], "relaxed_in": "r²SCAN", "before_relaxation": {"source": "a calculated one from the Alexandria database", "space_group": "Cmc2_1", "cell": {"a": 3.28, "b": 14.846, "c": 10.371}, "sites": [["La", "4a", 0, 0.1127, 0], ["La", "4a", 0, 0.125, 0.3866], ["Ge", "4a", 0, 0.4479, 0.2376], ["Nb", "4a", 0, 0.2191, 0.6732], ["N", "4a", 0, 0.0451, 0.6423], ["N", "4a", 0, 0.2874, 0.0414], ["N", "4a", 0, 0.3206, 0.3064], ["N", "4a", 0, 0.3459, 0.6892], ["N", "4a", 0, 0.4991, 0.899]]}}, "notes_on_the_results": {"notes": ["Through its 8 N, La1 shares faces with 3 La, edges with 3 La, 2 Ge and 3 Nb, and corners with 4 La, 2 Ge and 3 Nb. Through its 8 N, La2 shares faces with 3 La and 1 Nb, edges with 3 La and 2 Nb, and corners with 4 La, 5 Ge and 2 Nb. Through its 4 N, Ge shares edges with 2 La and 2 Nb, and corners with 7 La and 2 Ge (Ge–N–Ge 118°). Through its 6 N, Nb shares a face with 1 La, edges with 5 La, 2 Ge and 2 Nb, and corners with 5 La.", "The formation energy is relative to double hcp La, diamond Ge, bcc Nb and N₂ molecules.", "No moments survive from a start with parallel spins.", "The band gap is indirect, from a point near k = (0.11, 0, 0) to the zone-boundary point k = (0, 1, 0). The least direct gap lies at a point near k = (0, 0.55, 0). Here k is in the reciprocal axes of the conventional cell.", "At its size, the gap in r²SCAN is typically 20 to 40% too narrow, by our tests, and can be under half the real one."]}, "run_times": {"relaxation_and_ground_state": ["The learned potential PET-MAD, first guess at the structure, which DFT may not use (18 atoms): 20 s on 4 vCPUs (AMD EPYC).", "r²SCAN single point, 2 runs (18 atoms): 33 s (160 k-points) and 34 s (81 k-points, spin-polarised) on 4 vCPUs (AMD EPYC).", "r²SCAN relaxation (18 atoms, 80 k-points, 7 steps): 19 s on 16 vCPUs (AMD EPYC).", "r²SCAN single point with band energies (18 atoms, 120 k-points, bands at 119 k-points): 24 s on 16 vCPUs (AMD EPYC).", "r²SCAN single point with band energies (18 atoms, 120 k-points, bands at 22 k-points): 42 s on 4 vCPUs (AMD EPYC).", "Together these used 20 vCPU-minutes."]}}